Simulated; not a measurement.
{"formula": "Pt2In2O7", "space_group": "Fd-3m", "property": "quasiparticle band gap", "method": {"name": "G₀W₀ from r²SCAN, without phonons or spin–orbit coupling, but for the values that name the coupling", "program": "dft", "known_error": "In our tests on nine compounds of Fe, Co, Ni, Ru or Pt without moments, whose gaps are under 3 eV, G₀W₀ from r²SCAN missed the measured gap by 0.25 eV on average, and was usually too wide."}, "notes": ["For the gap with spin–orbit coupling, each band edge is moved as the coupling moves it in r²SCAN.", "The DFT code gives the quasiparticle levels, and our own scripts extrapolate them in plane waves and k-points and interpolate them onto a denser mesh of k-points."], "values": {"band_gap_eV": 3.63, "gap_type": "direct", "valence_top_at": "Γ", "conduction_bottom_at": "Γ", "least_direct_gap_eV": 3.63, "numerical_error_eV": 0.06, "quasiparticle_weight_at_valence_top": 0.76, "quasiparticle_weight_at_conduction_bottom": 0.81, "gap_between_the_same_states_in_r²SCAN_eV": 2.74, "gap_between_the_same_states_with_bare_exchange_eV": 11.3, "band_gap_with_spin_orbit_eV": 3.42, "least_direct_gap_with_spin_orbit_eV": 3.42}, "structure": {"origin_choice": 2, "cell": {"a": 9.993}, "sites": [["Pt", "16c", 0, 0, 0], ["In", "16d", 0.5, 0.5, 0.5], ["O", "8b", 0.375, 0.375, 0.375], ["O", "48f", 0.3426, 0.125, 0.125]], "relaxed_in": "r²SCAN", "starting_structure": "a calculated one from the Materials Project"}, "ground_state": {"method": "r²SCAN", "program": "dft", "energy_above_hull_meV_per_atom": 0, "band_gap_eV": 2.74, "band_gap_with_spin_orbit_eV": 2.53, "magnetic_order": "none"}, "notes_on_the_results": {"notes": ["On 27 k-points, with the screening and the empty bands cut off at 100 eV, G₀W₀'s gap is an unconverged 3.33 eV. Extrapolating the mesh, from 8 and 27 points, changes that by 0.00 eV. Extrapolating the basis, by runs with harder PAW files and cutoffs of up to 260 eV on a coarser mesh, and by a remainder that is fitted to higher cutoffs in small cells, changes it by +0.30 eV. The numerical error is about ±0.06 eV, mostly from the basis."]}, "run_times": {"this_property": ["G₀W₀@r²SCAN quasiparticle energies with their ground state, 5 runs (22 atoms): from 11 s (4 k-points, 670 bands, 100 eV screening cutoff) to 38 s (4 k-points, 1,321 bands, 165 eV screening cutoff) on 4 vCPUs (AMD EPYC), summing to 1.9 min.", "G₀W₀@r²SCAN quasiparticle energies with their ground state (22 atoms, 4 k-points, 2,495 bands, 260 eV screening cutoff): 48 s on 16 vCPUs (Intel Xeon).", "r²SCAN single point with band energies (22 atoms, 4×4×4 k-mesh, bands at 3 k-points): 11 s on 4 vCPUs (Intel Xeon 6975P-C).", "r²SCAN+SOC single point with band energies (22 atoms, 4×4×4 k-mesh, with a search for the band edges over many further k-points): 13 s on 16 vCPUs (Intel Xeon).", "Together these used 25 vCPU-minutes."]}}